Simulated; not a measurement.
{"formula": "Sc4NS", "space_group": "C2/m", "property": "Bader charges", "method": {"name": "r²SCAN, with Bader's analysis of the density", "program": "our DFT code", "known_error": "In our tests on over 100 crystals, our DFT code's and VASP's mean charges of an element differed by 0.01 e in the median, and by about 0.3 e at most, in perchlorates, where our DFT code's match a calculation with all the electrons."}, "notes": ["Sites are numbered by element in the order of the structure's list, and are given only where an element's atoms differ by 0.05 e or more.", "A Bader charge is not an oxidation state: in a salt it's usually smaller, and in an alloy it also counts how the atoms share the space.", "Our own script averages the atoms' charges, and gives any maximum of the density on a bond between two like atoms of a non-metal or metalloid to those atoms.", "Electrons between the atoms, as in an electride, count as an atom's unless the density has a maximum there."], "caution": "The crystal's structure or ground state is in some doubt; see the notes after the results.", "structure": {"cell": {"a": 11.021, "b": 3.383, "c": 6.027, "beta": 100.27}, "sites": [["Sc", "4i", 0.125, 0, 0.3353], ["Sc", "4i", 0.384, 0, 0.1019], ["N", "2a", 0, 0, 0], ["S", "2d", 0, 0.5, 0.5]], "relaxed_in": "r²SCAN", "starting_structure": "a calculated one from the Alexandria database"}, "values": {"mean_charges_e": {"Sc": 0.99, "N": -2.09, "S": -1.88}, "charges_of_unlike_sites_e": {"Sc1": 0.93, "Sc2": 1.05}, "mean_basin_volumes_Å3": {"Sc": 17.4, "N": 15.8, "S": 25.2}}, "ground_state": {"method": "r²SCAN", "program": "our DFT code", "energy_above_hull_meV_per_atom": 85, "magnetic_order": "antiferromagnetic"}, "notes_on_the_results": {"notes": ["The remaining notes are on the crystal's structure and ground state.", "Only some starts reach its moments, and DFT often gives such a metal moments that the real one lacks, so this one's may not be real."]}, "run_times": {"this_property": ["Our DFT code, r²SCAN single point with Bader charges, 2 runs (6 atoms, 864 k-points, spin-polarised): 52 to 96 s each on 16 vCPUs (AMD EPYC)."]}}